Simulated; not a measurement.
{"formula": "CuCr(PO4)2", "space_group": "P2_1/m", "property": "band gap and magnetic moments under pressure", "method": {"name": "r²SCAN+U (U = 1 eV on Cr), from cells of slightly less and more volume with the shape and atoms relaxed, at 0 K", "program": "dft", "known_error": "In our tests of r²SCAN on nine mostly stiff crystals without moments, the gap's dE/d ln V was on average 1.0 eV from the measured one and its dE/dP 7 meV per GPa, though a soft crystal's error per GPa can be many times that, and those tests say nothing of a magnet's slopes."}, "notes": ["The remaining notes are on the crystal's structure and ground state.", "r²SCAN binds monovalent Cu in oxides too weakly against divalent Cu and the metal, by about 0.1 eV for each Cu atom in our test against measurement. So it makes Cu₂O unstable against CuO and Cu, though the real one is stable.", "r²SCAN+U can choose the wrong magnetic order, or give one to a crystal that really has none."], "caution": "Some of these results are doubtful; see the notes after them.", "structure": {"cell": {"a": 4.685, "b": 5.635, "c": 9.642, "beta": 90.91}, "sites": [["Cu", "2e", 0.0656, 0.25, 0.2275], ["Cr", "2e", 0.4437, 0.25, 0.7292], ["P", "2e", 0.6113, 0.25, 0.4119], ["P", "2e", 0.881, 0.25, 0.9124], ["O", "2e", 0.197, 0.25, 0.8846], ["O", "2e", 0.2903, 0.25, 0.3916], ["O", "2e", 0.68, 0.25, 0.5664], ["O", "2e", 0.8244, 0.25, 0.0656], ["O", "4f", 0.2815, 0.5409, 0.1641], ["O", "4f", 0.2413, 0.5353, 0.6618]], "relaxed_in": "r²SCAN+U (U = 1 eV on Cr)", "starting_structure": "a calculated one from the Alexandria database"}, "values": {"gap_slope_with_pressure_meV_per_GPa": 0.5, "gap_slope_with_log_volume_eV": -0.04, "least_direct_gap_slope_with_log_volume_eV": -0.13, "log_moment_slope_with_log_volume": -0.22, "hydrostatic_bulk_modulus_GPa": 78.3}, "ground_state": {"method": "r²SCAN+U", "program": "dft", "energy_above_hull_meV_per_atom": 53, "band_gap_eV": 0.12, "magnetic_order": "antiferromagnetic"}, "notes_on_the_results": {"notes": ["With 1% less and more volume (steps of 0.01 in ln V), and the shape and atoms relaxed, in the same magnetic order, the pressure changes by +0.81 and −0.76 GPa, which is a bulk modulus of 78.3 GPa. Each 1% of volume changes a by 0.33%, b by 0.38% and c by 0.30%, and the angles too.", "The r²SCAN+U gap changes by +1 meV when squeezed and by 0 meV when stretched, so dE/d ln V is −0.04 eV and dE/dP is 0.5 meV per GPa.", "The least direct gap changes by +2 meV when squeezed and by −1 meV when stretched, so its dE/d ln V is −0.13 eV and its dE/dP is 1.7 meV per GPa.", "The integral of the spin density's size, which is 0.38 μB per atom, changes by +0.20% when squeezed and by −0.24% when stretched, so d ln m/d ln V is −0.22.", "A slope of under 1 eV in the volume is within the method's error, so even its sign is unsure.", "The remaining notes are on the crystal's structure and ground state.", "The crystal's relaxation moved far from the starting structure.", "The crystal has moments on Cu, which has no U, and in our tests on such compounds so narrow a gap in r²SCAN+U was typically a seventh of HSE06's."]}, "run_times": {"this_property": ["r²SCAN+U relaxation in a fixed cell, 7 runs (48 atoms, 84 k-points, spin-polarised): from 58 s (1 step) to 2.9 min (7 steps) on 16 vCPUs (AMD EPYC), summing to 15 min.", "r²SCAN+U single point with band energies, 3 runs (48 atoms, 84 k-points, bands at 92 k-points, spin-polarised): 87 to 97 s each on 16 vCPUs (AMD EPYC), summing to 4.5 min.", "Together these used 5.2 vCPU-hours."]}}